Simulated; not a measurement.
{"title": "Electromigration: the electrons' wind on Hf as it jumps into a vacancy of HfSi2", "method": "Plane-wave PAW DFT, at 570 eV with a Fermi–Dirac smearing of 0.1 eV and no spin–orbit coupling, in a cell of 120 sites at the cold lattice. r²SCAN relaxed this named jump's ends, from shaken starts, and its path, by a nudged elastic band of five images that also tried three routes to the side, and searched its start and top for lower electronic states. Other routes through the crystal weren't searched here. On a spline through that band, and with no further relaxation, 19 images (half of them by symmetry) gave self-consistent Hamiltonians on 4×4×4 k-points, which the program projected on s, p and d orbitals on 2×2×2. The highest energy is that of a parabola through the top three. The wind is from our own script, and not from that program. It sets each Hamiltonian into the infinite crystal, solves for the scattered waves at the Fermi level (broadened by 0.06 eV) to all orders, fills them as a current would with one relaxation time for all, and sums their work on the atom and its yielding neighbours. Between images it interpolates the Hamiltonians by a cubic, and takes more points of that wherever the force peaks. PBEsol, RPBE and LAK take the same path, scaled to each one's own volume of the crystal, and start from the same spin state. This is a jump in the bulk, whereas atoms in a thin line mostly move along its boundaries and faces. LAK's energies aren't given.", "our tests": "From cells of 64 sites to ones of 108 or 125, r²SCAN's K changed by 1 to 11% for the own atoms of Al, Cu and Mo, by 9 µΩ·cm (over half of a value near zero) for Rh's, and by 40% for Ni in NiAl. From about 100 sites to twice as many, it changed by 7% for that jump and by 4% for one of Al in CuAl2. Twice as many images changed it by 2% or less for Mn in Cu and Nb in Al3Nb, by 3 and 12 µΩ·cm (17% and nearly all, of values near zero) for Ir in IrAl and Rh in RhSi, and by 6 to 48% for Co in Cu, Rh, Ir, W and Co2Si, whose electronic state seems to switch on the way. A band of 11 images changed it by at most 5% in five crooked jumps, and twice the broadening raised Mo's by 11%. On unrelaxed jumps in PBEsol, a rough second route through the program's own linear response gave the force at the top within about 15% in Cu and Al and 35% in Mo. The single relaxation time is untested, and matters most where electrons and holes nearly cancel.", "lab check": "This method missed its lab check. Against 14 firmly measured effective charges times resistivities, nearly all in noble or simple metals, the main method had the wrong sign in 1 (sodium, whose cold cell distorted), and erred by a factor of 1.7 on average, with a wrong sign counted as tenfold. Against 14 less certain ones it had the wrong sign in 4, and the factor was 3.3. In transition metals its sign was wrong in 3 of 4. Most measurements include the direct force, and laboratories differ severalfold. We found none for Ru, Mo, Rh, Ir, W or a compound.", "host": {"formula": "HfSi2", "structure": "C49", "space group": "Cmcm (63)", "a, b and c in r²SCAN, Å": [3.657, 14.595, 3.641]}, "jump": {"sites": "from the Hf site to another", "length, Å": 3.66, "in units of a, b and c": [-1.0, 0.0, 0.0], "its path, in r²SCAN": "With its copies this jump leads only along chains. The path bends 1.1 Å off the straight line."}, "result": {"about": "K is the current's work over the whole jump, divided by the jump's length, the charge e and the current density. It's negative where the atom is pushed along the electrons' flow, towards the anode, and K over the metal's resistivity is the wind's part of this jump's effective charge Z*. The field's direct force isn't in it. An element's measured Z* combines all the jumps that carry it through the crystal, and a solute's also has the flow of vacancies around it.", "the wind's coefficient K, in µΩ·cm, for a current along the jump": {"r²SCAN": -195, "PBEsol": -238, "RPBE": -208, "LAK": -167}, "K with the Fermi level 0.05 eV lower and higher, in r²SCAN": [-179, -209], "direction": "As calculated, with the current along the jump, the wind pushes it along the electrons' flow in each method, and their range is 35% of their mean. K's real sign may be the opposite, since this method often had the wrong sign against the few, uncertain measurements in transition metals. This record's doubts may reach the sign too.", "the size of its mean force at 10 MA/cm², in r²SCAN, eV/µm": 0.2, "the highest energy over the start, with no current, eV": {"r²SCAN": 5.51, "PBEsol": 5.5, "RPBE": 5.03}, "rates": {"about": "The common logarithm of (kT/h) exp(−E/kT), per second, for this jump once the vacancy is there, with the highest energy as E. The prefactor is assumed, so it may be a power of ten or two off. In our tests, larger cells changed such barriers by up to 7%, or by up to about 2.5 powers of ten at 105 °C.", "105 °C": {"r²SCAN": -60.5, "PBEsol": -60.4, "RPBE": -54.1}, "400 °C": {"r²SCAN": -28.1, "PBEsol": -28.0, "RPBE": -24.5}}}, "along the path, in r²SCAN": {"the atom's progress along the jump at each image, Å": [0.0, 0.07, 0.17, 0.32, 0.54, 0.8, 1.07, 1.33, 1.58, 1.83, 2.07, 2.33, 2.59, 2.86, 3.12, 3.34, 3.49, 3.58, 3.66], "energy at each image, eV": [0.0, 0.19, 0.69, 1.52, 2.79, 4.2, 5.14, 5.46, 5.5, 5.49, 5.5, 5.46, 5.14, 4.2, 2.79, 1.52, 0.69, 0.19, 0.0], "K in each stretch between images, µΩ·cm (none where the atom advances under 0.08 Å, though the work there counts in the whole)": [null, -47, -162, -249, -284, -271, -215, -169, -120, -119, -168, -216, -273, -283, -246, -160, -47, null], "its nearest atoms in r²SCAN, Å": {"at the start": ["2 Si at 2.69", "2 Si at 2.70", "1 Si at 2.76", "2 Si at 2.78", "1 Si at 2.79", "1 Si at 2.89", "1 Si at 2.95"], "at the top": ["1 Si at 2.37", "1 Si at 2.41", "1 Si at 2.62", "1 Si at 2.65", "1 Si at 2.82"]}, "the whole defect's resistivity, µΩ·cm per at.%": {"by our script, with Ziman's formula, along the jump": {"at the start": 30.8, "at the middle image": 71.6}, "at the start, as a mean over directions": {"by that formula": 42.5, "by the program's own solver, in r²SCAN": 41.4}}}, "series": ["The electrons' wind on the host atoms in conductors for wiring"], "structures, in r²SCAN": {"crystal": {"primitive vectors, Å": [[0.0, 0.0, -3.6406], [-3.6569, 0.0, 0.0], [-1.8285, 7.2977, 0.0]], "atoms, Å": ["Hf -3.6569 1.5438 -2.7304", "Hf -1.8285 5.7539 -0.9101", "Si -1.8285 3.645 -2.7304", "Si -3.6569 3.6527 -0.9101", "Si -1.8285 0.7756 -0.9101", "Si -3.6569 6.5221 -2.7304"], "supercell, in primitive vectors": [[2, -3, 1], [-2, -3, 1], [-2, -2, -1]]}, "the jump's two sites, Å": [[-3.6569, 1.5438, -2.7304], [-7.3138, 1.5438, -2.7304]], "the atom and its nearest at the start, from its first site": ["Hf -0.001 -0.002 0", "Si 1.824 -0.774 -1.823", "Si 1.823 -0.774 1.822", "Si -1.959 -0.634 -1.743", "Si -1.959 -0.635 1.743", "Si -1.872 2.021 0", "Si 0.008 2.11 -1.814", "Si 0.008 2.11 1.813", "Si 1.824 2.104 0", "Si -1.858 -2.218 0", "Si 1.83 -2.318 0", "Hf 0.006 -3.083 1.806", "Hf 0.005 -3.084 -1.806", "Hf -0.007 -0.007 -3.632", "Hf -0.006 -0.007 3.631", "Hf 3.654 0.005 -0.001", "Si -3.658 2.018 1.769", "Si -3.659 2.02 -1.771"], "the atom and its nearest at the top, from its first site": ["Hf -1.872 0.588 -0.931", "Si -1.791 2.567 0.365", "Si -1.826 -1.367 -2.347", "Si -3.773 2.141 -1.853", "Si 0.094 2.119 -1.829", "Si -1.824 -0.557 1.644", "Si -1.828 -2.149 -0.075", "Si -1.827 2.121 -3.647", "Hf -3.674 0.01 -3.687", "Hf 0.014 0.011 -3.679", "Si -3.681 2.06 1.804", "Si 0.052 2.067 1.831", "Hf -1.831 4.215 -1.813", "Si -5.351 -0.667 -1.747", "Si 1.699 -0.669 -1.749", "Si -5.441 2.049 0.02", "Si 1.796 2.055 0.022", "Hf -3.718 -3.158 -1.824", "Hf 0.063 -3.161 -1.827", "Si -5.312 -0.635 1.738", "Si 1.652 -0.632 1.736"]}, "notes_on_the_results": {"doubts": ["Another atom moves 0.9 Å from its site on the way."]}, "run_times": ["r²SCAN relaxation of the perfect crystal (6 atoms): 64 s on 8 vCPUs (AMD EPYC).", "r²SCAN relaxations and nudged elastic band in the DFT code, in which at least one calculation stopped for want of memory (119 atoms): 5,281 s on 16 vCPUs (AMD EPYC).", "r²SCAN relaxations and nudged elastic band in the DFT code (119 atoms): 234 s on one H100.", "r²SCAN single points along a jump, with their models in local orbitals, in the DFT code (119 atoms): 11,707 s on 32 vCPUs (Intel Xeon).", "PBEsol stresses of the perfect crystal, for its volume, in the DFT code (6 atoms): 99 s on 8 vCPUs (AMD EPYC).", "PBEsol single points along a jump, with their models in local orbitals, in the DFT code (119 atoms): 3,215 s on 32 vCPUs (AMD EPYC).", "RPBE stresses of the perfect crystal, for its volume, in the DFT code (6 atoms): 98 s on 8 vCPUs (AMD EPYC).", "RPBE single points along a jump, with their models in local orbitals, in the DFT code (119 atoms): 3,526 s on 32 vCPUs (Intel Xeon).", "LAK stresses of the perfect crystal, for its volume, in the DFT code (6 atoms): 75 s on 8 vCPUs (AMD EPYC).", "LAK single points along a jump, with their models in local orbitals, in the DFT code (119 atoms): 5,027 s on 32 vCPUs (Intel Xeon).", "r²SCAN residual resistivity in the DFT code (119 atoms): 491 s on 16 vCPUs (AMD EPYC 9R45)."]}